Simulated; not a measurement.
{"material": "amorphous Ti₅₁Ta₂₄Te₂₅ oxide", "nominal_atomic_percent": {"O": 67.95, "Ta": 7.69, "Te": 8.01, "Ti": 16.35}, "how_its_cells_were_made": "The learned potential PET-MAD-S 1.6 cooled 6 melts of about 102 atoms (starting temperature 3000 to 4100 K) at 66 to 90 K/ps, with its pressure corrected to DFT's, to 45% of their starting temperature, and then to 300 K in a few ps. VASP, in r²SCAN+rVV10 without spin, then relaxed each glass's atoms and volume at 0 K. Springs kept the hot anions from pairing. So fast a quench leaves more disorder than a real glass has, and the composition may really crystallise or unmix.", "cells": 6, "density": {"method": "The volume that VASP's r²SCAN+rVV10 gave after the learned potential's quench.", "known_error": "It was 4% from the measured density (root mean square) in 45 oxide glasses and dense films.", "g_per_cm3": 5.51}, "thermal_conductivity": {"method": "Calculated by the harmonic theory of Allen and Feldman, in r²SCAN+rVV10 without spin, by our plane-wave PAW DFT code. That relaxed each cell's atoms again at its volume, to 0.003 eV/Å, and found its force constants by perturbation theory, at 500 eV and Γ. They were interpolated to 4×4×4 wavevectors, with the long-ranged forces of the Born charges. A mode's diffusivity sums its couplings to the others by the heat flux, and we gave that sum's delta function a Gaussian's standard deviation of 1.1 meV, which is four spacings of the lower half of the modes. The modes have Bose–Einstein statistics, and the structure is frozen at every temperature. Anharmonicity, the long free paths of sound waves, any electrons' heat and a film's interfaces are left out.", "known_error": "It usually reads low, and it failed its check on films. For about 55 bulk oxide glasses at room temperature, it gave a median 0.8 of the measured value, and 0.65 to 1.1 for eight in ten. About a quarter of those were measured as diffusivities, which we multiplied by our own heat capacities. For 19 oxide and nitride films the median was 0.8 too, but that range was 0.5 to 1.6, and it predicted the changes between one laboratory's films no better than assuming none. In–Zn and In–Ga–Zn oxides read 0.45 to 0.75, and no oxide of Hf or Zr could be checked. Other temperatures are nearly unchecked, and the cold values can be much lower still, as Si₃N₄'s was at 100 K.", "numerical_tests": "In tests on three to fourteen oxide cells each, other k-points, a higher cutoff or HSE06 moved the value at 300 K by under 2%. Twice the atoms moved Al₂O₃'s by 2%, and SiO₂'s by −1 ± 8%. VASP's force constants, with our own sum, agreed within 3% in two cells.", "cautions": ["Some of these results are doubtful; see the notes after them."], "at_300_k_w_per_m_k": 0.809, "its_standard_error_over_the_cells": 0.02, "by_cell_at_300_k_w_per_m_k": {"1": 0.754, "2": 0.78, "3": 0.855, "4": 0.808, "5": 0.851, "6": 0.804}, "thermal_diffusivity_at_300_k_mm2_per_s": 0.34, "by_temperature_w_per_m_k": {"100 K": 0.384, "150 K": 0.544, "200 K": 0.662, "250 K": 0.747, "300 K": 0.809, "400 K": 0.888, "500 K": 0.934, "600 K": 0.962}, "notes_on_the_results": {"cautions": ["In cell 1, some interpolated modes away from Γ are imaginary, and are left out."]}}, "minimum_thermal_conductivity": {"method": "Cahill and Pohl's formula, for comparison, with the speeds of sound from Voigt's averages of VASP's r²SCAN+rVV10 elastic constants. For those a learned potential proposed how the ions follow a strain.", "known_error": "For about 75 oxides and nitrides, the value at 300 K was a median 1.0 times the measured one, and 0.7 to 1.6 for eight in ten. Such cells' Young's moduli average about a fifth under the measured ones, so the speeds are probably a tenth low.", "longitudinal_and_transverse_speeds_km_per_s": [4.69, 2.59], "at_300_k_w_per_m_k": 0.9, "at_high_temperature_w_per_m_k": 1.0}, "thermodynamics": {"method": "Our harmonic sums over the same r²SCAN+rVV10 modes of our DFT code, at constant volume.", "known_error": "They weren't checked against measurements. They leave out anharmonicity, expansion, the glass transition and the configurational entropy.", "heat_capacity_j_per_g_k": {"100 K": 0.176, "150 K": 0.267, "200 K": 0.338, "250 K": 0.392, "300 K": 0.431, "400 K": 0.483, "500 K": 0.513, "600 K": 0.532}, "vibrational_entropy_at_300_k_j_per_k_and_mole_of_atoms": 19.4, "zero_point_energy_mev_per_atom": 71.1}, "vibrations": {"method": "Our sums over the same harmonic r²SCAN+rVV10 modes and Allen–Feldman diffusivities of our DFT code, with the cells pooled. A participation ratio is 1 where all atoms share a mode's energy equally.", "known_error": "They weren't checked against measurements. In four cells of various glasses, VASP's wavenumbers agreed within about 5 cm⁻¹ (root mean square). So small a cell describes the lowest band poorly, and overstates a localised mode's participation ratio.", "columns": ["per cent of the modes", "their mean diffusivity in mm²/s", "per cent of the conductivity at 300 K", "their mean participation ratio at Γ", "per cent of the infrared intensity at Γ, by the Born charges of every cell"], "by_wavenumber_per_cm": {"0 to 100": [9.2, 0.512, 18.6, 0.23, 1.2], "100 to 200": [16.8, 0.359, 22.8, 0.38, 5.6], "200 to 300": [17.4, 0.353, 21.6, 0.44, 13.5], "300 to 400": [14.9, 0.317, 14.9, 0.4, 16.4], "400 to 500": [12.6, 0.26, 9.0, 0.34, 16.3], "500 to 600": [9.4, 0.249, 5.4, 0.27, 18.4], "600 to 700": [8.7, 0.228, 3.7, 0.24, 17.5], "700 to 800": [4.5, 0.316, 2.1, 0.24, 5.9], "800 to 900": [4.7, 0.316, 1.7, 0.19, 4.1], "900 to 1000": [1.8, 0.144, 0.2, 0.1, 1.1], "1000 to 1100": [0.1, 0.008, 0.0, 0.07, 0.0]}}, "dielectric_response": {"method": "Perturbation theory in r²SCAN+rVV10 by our DFT code, on a shifted 2×2×2 mesh, with the ions' part from the harmonic modes at Γ. One soft mode can dominate that part in a cell, so these are medians over every cell.", "known_error": "These weren't themselves checked against measurements. In 356 oxide cells both constants were a median 2% above those of a method in VASP, whose static constant erred by about 25% against measured oxides. That one was 1.6 to 1.8 times too high for five of nine films with much La or Zr, and only 0.4 to 0.6 of the four highest measured constants, those of Nb₂O₅, SrTa₂O₆, LaLuO₃ and a bismuth borate.", "electronic_dielectric_constant": 5.01, "static_dielectric_constant": 27.5, "mean_born_charges_e": {"O": -2.55, "Ta": 6.56, "Te": 4.69, "Ti": 5.29}}, "run_times": ["r²SCAN+rVV10 relaxation, perturbation theory with a field and Allen–Feldman sums in our DFT code, 6 runs (100 to 103 atoms): 606 to 675 s each on 16 vCPUs (AMD EPYC)."]}